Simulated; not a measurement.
{"series": "Crystals in I4mm with 1 Ba, 1+2 Ge and 1 X in the primitive cell: Hall coefficients", "what_changes": "the element X, and at times its site or the structure's type", "about": "These values are gathered from the members' own records, and the series may have further members that aren't given here. A pair of members is compared in the methods that have both. The methods disagree on it if two put it in opposite orders, each by more than any stated margin, and it's otherwise too close to tell if one is within that margin. Signs are counted likewise. A percentage is null where the mean size is within the margin. Agreement between methods doesn't show that they're right.", "quantities": [{"quantity": "the mean weak-field Hall coefficient at 295 K, for equal mean free paths, in 1e-10 m³/C", "methods_and_checks": ["Plane-wave PAW DFT, on perfect crystals at zero pressure, some of which may really be disordered, or stable only at another pressure or temperature. The main method is r²SCAN. Every method takes the main one's 0 K lattice. The transport is semiclassical, and the scattering isn't calculated: all states are assumed to have equal paths. The mean is a third of the Hall tensor's trace, and is negative for electrons. Our Hall coefficients missed their lab check, which was fixed beforehand for equal paths. In 15 nonmagnetic compounds at room temperature, two of them silicides and none an aluminide, the main method's differed from the measured ones by a median 59%, with one sign wrong, and 5 of 14 elements' signs were wrong too. For equal times the compounds' differed by 57%, with no sign wrong. With the phonons' own scattering they differed by 39%, with no sign wrong, in the 14 that gave a value. Most of the measurements are of films or were read off figures, and three doubtful ones were left out. Other studies of three of our worst misses, which we looked for only afterwards, differ from those used by up to tenfold and lie nearer to ours, so these figures may overstate our errors up to twofold."], "members": [{"member": "BaRhGe3 (I4mm)", "note": "For a field along at least one axis, the Hall coefficient's sign depends on the scattering. In r²SCAN its bands' parts of the mean Hall coefficient for equal paths nearly cancel, so unequal scattering could change even its sign.", "r²SCAN": 0.206, "PBEsol": 0.345, "LAK": 0.191, "HSE06": 1.22, "r²SCAN with spin–orbit coupling": 0.466}, {"member": "BaPdGe3 (I4mm)", "note": "The mean Hall coefficient's sign depends on the scattering: r²SCAN's for equal paths is the opposite of that for equal times, and so may be wrong. In r²SCAN its bands' parts of the mean Hall coefficient for equal paths nearly cancel, so unequal scattering could change even its sign.", "r²SCAN": -0.481, "PBEsol": 0.044, "LAK": -0.405, "HSE06": -0.365, "r²SCAN with spin–orbit coupling": -0.507}, {"member": "BaIrGe3 (I4mm)", "note": "The mean Hall coefficient's sign depends on the scattering: r²SCAN's for equal paths is the opposite of that for equal times, and so may be wrong. In r²SCAN its bands' parts of the mean Hall coefficient for equal paths nearly cancel, so unequal scattering could change even its sign.", "r²SCAN": -0.004, "PBEsol": -0.004, "LAK": -0.096, "HSE06": 0.328, "r²SCAN with spin–orbit coupling": 0.303}, {"member": "BaPtGe3 (I4mm)", "note": "For a field along at least one axis, the Hall coefficient's sign depends on the scattering. In r²SCAN its bands' parts of the mean Hall coefficient for equal paths nearly cancel, so unequal scattering could change even its sign.", "r²SCAN": 1.3, "PBEsol": 1.55, "LAK": 1.32, "HSE06": 1.4, "r²SCAN with spin–orbit coupling": 1.38}], "agreement": {"margin": 0.05, "all methods": {"on_each_member's_sign": {"agree": 2, "disagree": 1, "too_close_to_tell": 1}, "on_each_pair's_order": {"agree": 5, "disagree": 0, "too_close_to_tell": 1}}, "PBEsol against r²SCAN": {"on_each_member's_sign": {"agree": 2, "disagree": 0, "too_close_to_tell": 2}, "on_each_pair's_order": {"agree": 5, "disagree": 0, "too_close_to_tell": 1}, "mean_difference": 0.229, "mean_absolute_difference_as_percent_of_the_mean_size": 45.9, "mean_absolute_difference_in_changes_between_members_as_percent_of_their_mean_size": 30.4}, "LAK against r²SCAN": {"on_each_member's_sign": {"agree": 3, "disagree": 0, "too_close_to_tell": 1}, "on_each_pair's_order": {"agree": 6, "disagree": 0}, "mean_difference": -0.00275, "mean_absolute_difference_as_percent_of_the_mean_size": 10.2, "mean_absolute_difference_in_changes_between_members_as_percent_of_their_mean_size": 9.7}, "HSE06 against r²SCAN": {"on_each_member's_sign": {"agree": 3, "disagree": 0, "too_close_to_tell": 1}, "on_each_pair's_order": {"agree": 6, "disagree": 0}, "mean_difference": 0.39, "mean_absolute_difference_as_percent_of_the_mean_size": 78.5, "mean_absolute_difference_in_changes_between_members_as_percent_of_their_mean_size": 53.3}, "r²SCAN with spin–orbit coupling against r²SCAN": {"on_each_member's_sign": {"agree": 3, "disagree": 0, "too_close_to_tell": 1}, "on_each_pair's_order": {"agree": 6, "disagree": 0}, "mean_difference": 0.155, "mean_absolute_difference_as_percent_of_the_mean_size": 33.8, "mean_absolute_difference_in_changes_between_members_as_percent_of_their_mean_size": 21.2}}}, {"quantity": "the mean weak-field Hall coefficient at 295 K, for equal relaxation times, in 1e-10 m³/C", "methods_and_checks": ["Plane-wave PAW DFT, on perfect crystals at zero pressure, some of which may really be disordered, or stable only at another pressure or temperature. The main method is r²SCAN. Every method takes the main one's 0 K lattice. The transport is semiclassical, and the scattering isn't calculated: all states are assumed to have equal times. The mean is a third of the Hall tensor's trace, and is negative for electrons. Our Hall coefficients missed their lab check, which was fixed beforehand for equal paths. In 15 nonmagnetic compounds at room temperature, two of them silicides and none an aluminide, the main method's differed from the measured ones by a median 59%, with one sign wrong, and 5 of 14 elements' signs were wrong too. For equal times the compounds' differed by 57%, with no sign wrong. With the phonons' own scattering they differed by 39%, with no sign wrong, in the 14 that gave a value. Most of the measurements are of films or were read off figures, and three doubtful ones were left out. Other studies of three of our worst misses, which we looked for only afterwards, differ from those used by up to tenfold and lie nearer to ours, so these figures may overstate our errors up to twofold."], "members": [{"member": "BaRhGe3 (I4mm)", "note": "For a field along at least one axis, the Hall coefficient's sign depends on the scattering. In r²SCAN its bands' parts of the mean Hall coefficient for equal paths nearly cancel, so unequal scattering could change even its sign.", "r²SCAN": 2.57, "PBEsol": 2.33, "LAK": 2.46, "HSE06": 2.58, "r²SCAN with spin–orbit coupling": 2.74}, {"member": "BaPdGe3 (I4mm)", "note": "The mean Hall coefficient's sign depends on the scattering: r²SCAN's for equal paths is the opposite of that for equal times, and so may be wrong. In r²SCAN its bands' parts of the mean Hall coefficient for equal paths nearly cancel, so unequal scattering could change even its sign.", "r²SCAN": 2.35, "PBEsol": 2.37, "LAK": 2.36, "HSE06": 2.33, "r²SCAN with spin–orbit coupling": 2.41}, {"member": "BaIrGe3 (I4mm)", "note": "The mean Hall coefficient's sign depends on the scattering: r²SCAN's for equal paths is the opposite of that for equal times, and so may be wrong. In r²SCAN its bands' parts of the mean Hall coefficient for equal paths nearly cancel, so unequal scattering could change even its sign.", "r²SCAN": 3.49, "PBEsol": 3.21, "LAK": 3.39, "HSE06": 3.17, "r²SCAN with spin–orbit coupling": 3.56}, {"member": "BaPtGe3 (I4mm)", "note": "For a field along at least one axis, the Hall coefficient's sign depends on the scattering. In r²SCAN its bands' parts of the mean Hall coefficient for equal paths nearly cancel, so unequal scattering could change even its sign.", "r²SCAN": 3.65, "PBEsol": 3.47, "LAK": 3.82, "HSE06": 3.68, "r²SCAN with spin–orbit coupling": 3.45}], "agreement": {"margin": 0.05, "all methods": {"on_each_member's_sign": {"agree": 4, "disagree": 0}, "on_each_pair's_order": {"agree": 4, "disagree": 1, "too_close_to_tell": 1}}, "PBEsol against r²SCAN": {"on_each_member's_sign": {"agree": 4, "disagree": 0}, "on_each_pair's_order": {"agree": 5, "disagree": 0, "too_close_to_tell": 1}, "mean_difference": -0.17, "mean_absolute_difference_as_percent_of_the_mean_size": 6.0, "mean_absolute_difference_in_changes_between_members_as_percent_of_their_mean_size": 19.9}, "LAK against r²SCAN": {"on_each_member's_sign": {"agree": 4, "disagree": 0}, "on_each_pair's_order": {"agree": 6, "disagree": 0}, "mean_difference": -0.0075, "mean_absolute_difference_as_percent_of_the_mean_size": 3.2, "mean_absolute_difference_in_changes_between_members_as_percent_of_their_mean_size": 19.7}, "HSE06 against r²SCAN": {"on_each_member's_sign": {"agree": 4, "disagree": 0}, "on_each_pair's_order": {"agree": 6, "disagree": 0}, "mean_difference": -0.075, "mean_absolute_difference_as_percent_of_the_mean_size": 3.2, "mean_absolute_difference_in_changes_between_members_as_percent_of_their_mean_size": 22.4}, "r²SCAN with spin–orbit coupling against r²SCAN": {"on_each_member's_sign": {"agree": 4, "disagree": 0}, "on_each_pair's_order": {"agree": 5, "disagree": 1}, "mean_difference": 0.025, "mean_absolute_difference_as_percent_of_the_mean_size": 4.1, "mean_absolute_difference_in_changes_between_members_as_percent_of_their_mean_size": 23.2}}}, {"quantity": "the transverse magnetoresistance at 295 K, in 10 T and for a path of 10 nm, in %", "methods_and_checks": ["Plane-wave PAW DFT, on perfect crystals at zero pressure, some of which may really be disordered, or stable only at another pressure or temperature. The main method is r²SCAN. Every method takes the main one's 0 K lattice. The transport is semiclassical, and the scattering isn't calculated: all states are assumed to have equal paths. It's a mean over three axes at right angles, and has no lab check."], "members": [{"member": "BaRhGe3 (I4mm)", "r²SCAN": 1.1, "PBEsol": 1.1, "LAK": 0.97, "HSE06": 0.86, "r²SCAN with spin–orbit coupling": 1.1}, {"member": "BaPdGe3 (I4mm)", "r²SCAN": 1.5, "PBEsol": 1.6, "LAK": 1.4, "HSE06": 1.5, "r²SCAN with spin–orbit coupling": 1.4}, {"member": "BaIrGe3 (I4mm)", "r²SCAN": 0.61, "PBEsol": 0.63, "LAK": 0.58, "HSE06": 0.53, "r²SCAN with spin–orbit coupling": 0.67}, {"member": "BaPtGe3 (I4mm)", "r²SCAN": 1.5, "PBEsol": 1.6, "LAK": 1.4, "HSE06": 1.5, "r²SCAN with spin–orbit coupling": 1.4}], "agreement": {"margin": 0.01, "all methods": {"on_each_member's_sign": {"agree": 4, "disagree": 0}, "on_each_pair's_order": {"agree": 5, "disagree": 0, "too_close_to_tell": 1}}, "PBEsol against r²SCAN": {"on_each_member's_sign": {"agree": 4, "disagree": 0}, "on_each_pair's_order": {"agree": 5, "disagree": 0, "too_close_to_tell": 1}, "mean_difference": 0.055, "mean_absolute_difference_as_percent_of_the_mean_size": 4.7, "mean_absolute_difference_in_changes_between_members_as_percent_of_their_mean_size": 12.4}, "LAK against r²SCAN": {"on_each_member's_sign": {"agree": 4, "disagree": 0}, "on_each_pair's_order": {"agree": 5, "disagree": 0, "too_close_to_tell": 1}, "mean_difference": -0.09, "mean_absolute_difference_as_percent_of_the_mean_size": 7.6, "mean_absolute_difference_in_changes_between_members_as_percent_of_their_mean_size": 9.8}, "HSE06 against r²SCAN": {"on_each_member's_sign": {"agree": 4, "disagree": 0}, "on_each_pair's_order": {"agree": 5, "disagree": 0, "too_close_to_tell": 1}, "mean_difference": -0.08, "mean_absolute_difference_as_percent_of_the_mean_size": 6.8, "mean_absolute_difference_in_changes_between_members_as_percent_of_their_mean_size": 26.1}, "r²SCAN with spin–orbit coupling against r²SCAN": {"on_each_member's_sign": {"agree": 4, "disagree": 0}, "on_each_pair's_order": {"agree": 5, "disagree": 0, "too_close_to_tell": 1}, "mean_difference": -0.035, "mean_absolute_difference_as_percent_of_the_mean_size": 5.5, "mean_absolute_difference_in_changes_between_members_as_percent_of_their_mean_size": 18.9}}}]}